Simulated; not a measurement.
{"formula": "LiPdH", "space_group": "P4/mmm", "property": "optical response and colour of a metal", "method": {"name": "r²SCAN", "program": "dft", "known_error": "In our tests on 21 metals, its reflectance near 633 nm missed the measured one by 4 percentage points in the median, but by 19 to 28 in copper, TiN and AuAl₂, and in an earlier test by 38 in VN."}, "notes": ["The spectrum is that of independent particles, without local fields or spin–orbit coupling. The free electrons' damping isn't calculated, but taken as 0.1 eV. The transitions between bands are smeared by 0.1 eV, and their lifetimes, which would smooth peaks and dips, are left out.", "A reflectance is a flat surface's at normal incidence, and the colour is that of its mirror reflection in daylight. They and ε are means over polarisations. The film is free-standing and has that mean ε, and the sunlight is AM1.5G. The sphere is far smaller than the wavelength, and a value for a range is a mean over photon energy. The dip is the lowest clear local minimum from 390 to 750 nm, and its place is only rough.", "The lowest plasmon is taken as the first energy at which ε₁ rises through zero with an ε₂ under 2, or under 5 if that zero is sharp."], "values": {"unscreened_plasma_energy_of_free_electrons_eV": 5.86, "least_unscreened_plasma_energy_over_polarisations_eV": 5.46, "polarisation_of_plasmon_and_onset": "none, as they are those of the mean ε", "lowest_plasmon_eV": null, "interband_onset_eV": 1.46, "reflectance_percent": {"450 nm": 45, "550 nm": 37, "633 nm": 28, "650 nm": 26}, "permittivity_at_633_nm": {"ε1": 4.1, "ε2": 5.4}, "dip_in_reflectance": {"wavelength_nm": 730, "reflectance_percent": 20}, "interband_ε2": {"0.5 eV": 0.0, "0.75 eV": 0.0, "1 eV": 0.0, "1.25 eV": 0.03, "1.5 eV": 1.4, "2 eV": 5.2, "3 eV": 11, "5 eV": 3.7}, "colour_CIELAB": {"L*": 67, "a*": -6, "b*": -10, "C*": 12}, "sunlight_absorbed_by_an_opaque_piece_percent": 44, "daylight_through_a_10_nm_film_percent": 45, "width_of_hyperbolic_range_eV": 0.0, "absorption_of_a_small_sphere_in_water_um2_per_um3": {"400 to 700 nm": 17, "700 to 1350 nm": 19}, "mean_interband_ε2_from_800_to_2500_nm": 0.2}, "structure": {"cell": {"a": 2.776, "c": 3.928}, "sites": [["Li", "1a", 0, 0, 0], ["Pd", "1d", 0.5, 0.5, 0.5], ["H", "1b", 0, 0, 0.5]], "relaxed_in": "r²SCAN", "starting_structure": "a calculated one from the Materials Project"}, "ground_state": {"method": "r²SCAN", "program": "dft", "energy_above_hull_meV_per_atom": 17, "magnetic_order": "none"}, "notes_on_the_results": {"notes": ["The free electrons' plasma energy is 5.86 eV (6.0 across c and 5.5 along c). The mean ε₁ first rises through zero at 1.60 eV, but with an ε₂ of 3.3 that is too damped to count as a plasmon. With such a loss a zero counts only if its width is under a fifth of its energy, and this one's width is 0.38 eV. The mean ε has no plasmon up to 24 eV. By axis, the lowest plasmons are: none under 8 eV (a zero at 1.58 eV is too damped) across c and 1.65 eV along c.", "Up to 8 eV, the mean ε₂ of the transitions between bands has a local peak of 13 at 2.7 eV. It first reaches 1 at 1.46 eV.", "At 633 nm, by axis, ε is 3.2 + 7.9i across c and 5.9 + 0.46i along c. Depending on the polarisation, it reflects 33% across c and 17% along c, a contrast of 15 points by the unrounded values.", "Between 0.5 and 5 eV, a small sphere of it in water absorbs with its most prominent peak at 1.47 eV, where its cross-section for each volume is 90 μm² per μm³ and ε is −3.6 + 0.93i for the polarisation that absorbs most. The sphere's plasmon needs ε₁ near −3.5 and a small ε₂.", "From 4.57 eV to 6.52 eV, ε₁ is negative for one polarisation and positive for another, and that is the widest of several such stretches. But to count as hyperbolic it has to be larger in size than ε₂ in both, and no such range is 0.05 eV wide. Within that stretch it comes nearest at 5.66 eV, where ε is 1.3 + 3.7i across c and −0.86 + 2.4i along c.", "The remaining notes are on the crystal's structure and ground state.", "The crystal lies 17 meV per atom above another structure of this formula, one from our own calculations in space group P4/mmm too but with its atoms arranged differently."]}, "run_times": {"this_property": ["r²SCAN single point with independent-particle optics (3 atoms, 1,936 k-points, 17 empty bands): 2.3 min on 4 vCPUs (AMD EPYC)."]}}